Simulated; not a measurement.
{"molecule": "BH(AsH3)", "what": "The cross section and rate for the ionisation of (arsine)hydridoboron by electrons, with its polarisability, in the gas", "formula": "H4AsB", "ligands": {"AsH3": "arsine"}, "about": "Each species is calculated as one molecule in vacuum, in its lowest form found. Molecules are chosen to fill series, and some have never been made.", "series": ["The ions of MH(AsH3), in the gas", "The ions of B(AsH3)X, in the gas", "The ions of BHL (L neutral), in the gas", "The ions of BHₙ(AsH3), in the gas"], "method": {"structure": "The lowest form found of the neutral, a triplet, from starts that the learned potential OrbMol-v2 proposed. It was relaxed in ωB97X-D3(BJ), in PySCF.", "cross_section": "The binary-encounter-Bethe (BEB) model of Kim and Rudd (Phys. Rev. A 50, 3954), a formula with no fitted constant, on the binding and kinetic energies of Hartree–Fock orbitals from PySCF 2.15.1. Those are in def2-TZVP. The level with the largest share (99%) of the orbital that ωB97X-D3(BJ)'s ion lacks is moved to ωB97M-V's vertical ionisation energy, as is any that lies above that, and the others keep Hartree–Fock's energies, which are often too deep. The rates depend strongly on those levels, so they're rougher than the peak. It's the total over all the ions that a collision gives, but leaves out excitation followed by autoionisation. Orbitals of like energies are listed together. Atoms beyond Ne have that basis uncontracted, and SBKJC core potentials, after Huo and Kim (Chem. Phys. Lett. 319, 576). Ionisation from those cores is left out.", "on_G₀W₀'s_levels": "The same sum, on ωB97X-D3(BJ)'s orbitals in that basis, with their binding energies from PySCF's G₀W₀ (density-fitted, by analytic continuation), and with no level moved. Each estimates a band of the photoelectron spectrum, without spin–orbit coupling, though beyond about 20 eV a real band often breaks up into satellites. Levels that DFT puts deeper than 40 eV only keep DFT's energies, and are marked so. A level's make-up is Löwdin's, in the free atoms' orbitals. Each spin has levels of its own, which only roughly stand for the ion's multiplets.", "dipole_and_polarisability": "ωB97M-V without its VV10 term, in PySCF, with all electrons in x2c-TZVPPall and diffuse functions. The polarisability is the electronic part alone, from the dipole in small static fields."}, "checks_against_measurements": ["On 13 measured peak cross sections of main-group molecules (etchants, CO2 and halides of Si, Ga, Ge and Sn), BEB on Hartree–Fock's levels is off by a mean of 1.54 Å² (20.6%), and it misses the limits that were set beforehand (20% in values, 50% in their differences, and 85% of those with the right sign). Its mean signed error is -9.8%, and its largest is 3.71 Å². Its differences between related molecules are 38% off, and 10 of the 11 that are clearly not zero have the right sign. On those 13, BEB on G₀W₀'s levels is off by 22.7%, and misses the limits too. On 7 more (alcohols, oxides of nitrogen and C2H2), which are too few to judge, the two are off by 12.5% and 20.6%, or 16.1% and 19.5% with a rough value for SiMe4.", "The rates, and the cross sections away from the peak, aren't checked.", "On 240 measured photoelectron bands up to 20 eV, of 50 small closed-shell molecules with no metal (matched in order), G₀W₀ is off by a mean of 0.24 eV (1.6%) and at most 1.0 eV, which passes the limit of 3% that was set beforehand. On 58 measured first bands of closed shells, many with heavy atoms, G₀W₀ is off by a mean of 0.15 eV (1.3%) and at most 0.5 eV, which passes the limit of 3% that was set beforehand. Radicals' aren't checked.", "On 16 measured polarisabilities (of hydrides, halides, three metallocenes and OsO4), ωB97M-V is off by a mean of 0.31 Å³ (3.6%), which passes the limit of 6% that was set beforehand, as do its trends. It had no case like this one, so this counts as unchecked."], "doubts": ["Some of these results are doubtful; see the notes after them."], "vertical_ionisation_energy_eV": {"ωB97M-V": 6.96, "PBE0-D3(BJ)": 7.15, "r²SCAN-D4": 7.25, "B2GP-PLYP-D3(BJ)": 6.93, "CCSD(T)": 7.04}, "Hartree–Fock_orbitals_[binding_eV,kinetic_eV,electrons]": [[7.5, 17.4, 1, "moved to the ionisation energy"], [8.7, 19.6, 1], [12.6, 18.5, 1], [13.1, 18.9, 1], [14.5, 14.8, 1], [15.1, 14.9, 2], [15.3, 14.9, 1], [15.8, 20.3, 1], [18.3, 21.6, 1], [24.7, 10.6, 2], [206.2, 296.8, 2]], "BEB_cross_section_Å²": {"8 eV": 0.236, "10 eV": 0.839, "12 eV": 1.43, "15 eV": 2.33, "20 eV": 4.22, "30 eV": 6.54, "50 eV": 7.93, "70 eV": 7.88, "100 eV": 7.26, "200 eV": 5.32, "500 eV": 2.94, "1000 eV": 1.74}, "its_peak": {"eV": 58, "Å²": 7.99}, "BEB_rate_coefficient_for_Maxwellian_electrons_m³_per_s": {"kT = 2 eV": {"value": 8.7e-16, "with_the_methods'_highest_and_lowest_ionisation_energies": [7.5e-16, 8.9e-16]}, "kT = 3 eV": {"value": 4.2e-15, "with_the_methods'_highest_and_lowest_ionisation_energies": [3.8e-15, 4.3e-15]}, "kT = 5 eV": {"value": 1.8e-14, "with_the_methods'_highest_and_lowest_ionisation_energies": [1.7e-14, 1.9e-14]}, "kT = 10 eV": {"value": 7.2e-14, "with_the_methods'_highest_and_lowest_ionisation_energies": [7e-14, 7.3e-14]}}, "on_G₀W₀'s_levels": {"G₀W₀_levels_[binding_eV,kinetic_eV,electrons,make-up]": [[7.1, 18.0, 1, "76% B 2p"], [8.1, 20.2, 1, "66% B 2p"], [12.1, 18.9, 1, "37% H 1s, 31% B 2p"], [12.7, 19.3, 1, "37% H 1s, 32% B 2p"], [14.0, 14.8, 1, "49% H 1s, 47% As 4p"], [14.4, 14.9, 2, "49% H 1s, 46% As 4p"], [14.7, 15.0, 1, "48% H 1s, 45% As 4p"], [15.1, 21.2, 1, "33% B 2s, 31% As 4p"], [16.3, 22.1, 1, "40% B 2s, 31% As 4p"], [22.2, 10.6, 2, "57% As 4s, 29% H 1s"], [186.1, 296.4, 2, "100% B 1s", "DFT's"]], "BEB_cross_section_Å²": {"8 eV": 0.182, "10 eV": 0.873, "12 eV": 1.48, "15 eV": 2.53, "20 eV": 4.62, "30 eV": 7.11, "50 eV": 8.52, "70 eV": 8.43, "100 eV": 7.73, "200 eV": 5.64, "500 eV": 3.1, "1000 eV": 1.83}, "its_peak": {"eV": 56, "Å²": 8.57}, "BEB_rate_coefficient_for_Maxwellian_electrons_m³_per_s": {"kT = 2 eV": 8.9e-16, "kT = 3 eV": 4.5e-15, "kT = 5 eV": 2e-14, "kT = 10 eV": 7.8e-14}, "agreement": "Its first level, at 7.13 eV, is 2% above ωB97M-V's vertical ionisation energy. Its peak is 7% above that on Hartree–Fock's levels, and its rate at kT = 3 eV is 5% above theirs."}, "in_ωB97M-V": {"dipole_moment_D": 3.35, "mean_polarisability_Å³": 8.86}, "atoms_in_ωB97X-D3(BJ)_Å": "B 0.000 0.000 0.000; H -0.309 -0.820 -0.804; As -0.962 0.515 1.595; H -2.361 1.105 1.524; H -0.266 1.598 2.359; H -1.222 -0.472 2.720", "notes_on_the_results": {"doubts": ["The methods disagree on the spin of BH(AsH3): the singlet is lower in ωB97M-V, by up to 0.08 eV. The relaxed BH(AsH3) is taken as the triplet in every method.", "One start of BH(AsH3) rearranged or fell apart, and ended 3.5 eV lower in the search's def2-SVP. The values are for the intact form."]}, "run_times": ["ωB97X-D3(BJ) relaxations of a neutral species, with its vibrations, and its single points in four functionals and with spin–orbit coupling, and its ions at that structure, its Hartree–Fock orbitals and its dipole in small fields, in PySCF (6 atoms): 310 s on 4 vCPUs (AMD EPYC).", "ωB97X-D3(BJ) single points of a neutral and its cation, with the neutral's Hartree–Fock orbitals and G0W0 levels, in PySCF (6 atoms): 28 s on 4 vCPUs (AMD EPYC)."]}